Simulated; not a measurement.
{"series": "Wet etching by H₂O₂, as an oxidant, with 3 further water molecules: M(OH)₂(H₂O)–NH₂", "what_changes": "the element M", "about": "These values are gathered from the members' own records, and the series may have further members that aren't given here. A pair of members is compared in the methods that have both. The methods disagree on it if two put it in opposite orders, each by more than any stated margin, and it's otherwise too close to tell if one is within that margin. Signs are counted likewise. A percentage is null where the mean size is within the margin. Agreement between methods doesn't show that they're right.", "quantities": [{"quantity": "the free-energy barrier at 25 °C, in kJ/mol, as the largest rise from the separate reactants, their complex or an intermediate", "methods_and_checks": ["Each cluster is a free molecule, whose name gives the bond that breaks after a dash, or as atoms 1 and 2 of its SMILES, and one step's rate isn't a film's etch rate. The functionals' values are def2-TZVPD single points by PySCF 2.15.1, in SMD water unless another continuum is named, on B3LYP-D4's structures, which a learned potential proposed, and with B3LYP-D4's vibrations. Any CCSD(T) is Psi4 1.11's DLPNO, with MP2's correction to the basis limit and ωB97M-V's solvation. The separate reactants are the cluster alone, and the etchant with its waters, each at 1 mol/L but for water, which is pure. Every method's barrier is along the path whose top is the lowest found by ωB97M-V, though it may start from a minimum beside that path, and every method's highest free energy is on that same path, which needn't be the lowest by the other methods. These calculations missed their check against measurements. ωB97M-V's barriers are 13 kJ/mol (17%) off on average for molecules in water, and order 49 of 53 clearly different pairs rightly, but its differences are about as far off as the measured ones are large. Against films' etch rates it's 27 kJ/mol (30%) off for Si, Ge and their compounds, and 44 (54%) too low for metals' oxides. It orders only 24 of 35 clear pairs of films rightly, and wrongly makes nitride faster than silica in dilute HF, and Ge slower than Si in H₂O₂.", "A metal starts with at most four neighbours here, fewer than it has in many solids, and so may react far more easily than its film. Its levels include its uptake of water, which is taken to be fast, so they aren't like for like with a nonmetal's. It can take up only the case's own few waters, which it shares with any second metal, so it may still have too few.", "In our oxidations by peroxides, ωB97M-V is on average 14 kJ/mol (about 12% of the barrier) above CCSD(T) at 100 highest saddles whose O–O is over 1.7 Å, by up to 49, but on average level with it at 292 shorter ones. So a barrier with a long O–O is probably too high, and its choice between two mechanisms with unlike O–O lengths is unreliable.", "The products' complex is the lowest oxidised form that was found, which may lie further steps beyond the last saddle."], "members": [{"member": "Al(OH)₂(H₂O)–NH₂", "note": "Oxidation in several steps. The cluster's form has NH₃(Al) and OH(Al) in place of the named form's NH₂(Al) and OH₂(Al), since none was found that is clearly lower by ωB97M-V.", "ωB97M-V": 150.7, "PBE0-D3(BJ)": 134.6, "r²SCAN-D4": 101.2, "LC-ωPBE-D3(BJ)": 175.5, "CCSD(T)": 152.7, "ωB97M-V in C-PCM": 140.2}, {"member": "Ga(OH)₂(H₂O)–NH₂", "note": "Oxidation in several steps. The cluster's form has NH₃(Ga) and OH(Ga) in place of the named form's NH₂(Ga) and OH₂(Ga), since none was found that is clearly lower by ωB97M-V.", "ωB97M-V": 162.2, "PBE0-D3(BJ)": 148.5, "r²SCAN-D4": 106.7, "LC-ωPBE-D3(BJ)": 188.4, "ωB97M-V in C-PCM": 155.3}, {"member": "In(OH)₂(H₂O)–NH₂", "note": "Oxidation in several steps. The cluster's form has NH₃(In) and OH(In) in place of the named form's NH₂(In) and OH₂(In), since none was found that is clearly lower by ωB97M-V.", "ωB97M-V": 142.2, "PBE0-D3(BJ)": 141.2, "r²SCAN-D4": 103.1, "LC-ωPBE-D3(BJ)": 169.6, "ωB97M-V in C-PCM": 146.5}], "agreement": {"margin": 4.0, "all methods": {"on_each_member's_sign": {"agree": 3, "disagree": 0}, "on_each_pair's_order": {"agree": 1, "disagree": 1, "too_close_to_tell": 1}}, "PBE0-D3(BJ) against ωB97M-V": {"on_each_member's_sign": {"agree": 3, "disagree": 0}, "on_each_pair's_order": {"agree": 2, "disagree": 1}, "mean_difference": -10.3, "mean_absolute_difference_as_percent_of_the_mean_size": 6.8, "mean_absolute_difference_in_changes_between_members_as_percent_of_their_mean_size": 75.5}, "r²SCAN-D4 against ωB97M-V": {"on_each_member's_sign": {"agree": 3, "disagree": 0}, "on_each_pair's_order": {"agree": 1, "disagree": 0, "too_close_to_tell": 2}, "mean_difference": -48.0, "mean_absolute_difference_as_percent_of_the_mean_size": 31.7, "mean_absolute_difference_in_changes_between_members_as_percent_of_their_mean_size": 82.0}, "LC-ωPBE-D3(BJ) against ωB97M-V": {"on_each_member's_sign": {"agree": 3, "disagree": 0}, "on_each_pair's_order": {"agree": 3, "disagree": 0}, "mean_difference": 26.1, "mean_absolute_difference_as_percent_of_the_mean_size": 17.2, "mean_absolute_difference_in_changes_between_members_as_percent_of_their_mean_size": 13.0}, "ωB97M-V in C-PCM against ωB97M-V": {"on_each_member's_sign": {"agree": 3, "disagree": 0}, "on_each_pair's_order": {"agree": 2, "disagree": 1}, "mean_difference": -4.37, "mean_absolute_difference_as_percent_of_the_mean_size": 4.8, "mean_absolute_difference_in_changes_between_members_as_percent_of_their_mean_size": 74.0}}}, {"quantity": "the path's highest free energy above the separate reactants at 25 °C, in kJ/mol", "methods_and_checks": ["Each cluster is a free molecule, whose name gives the bond that breaks after a dash, or as atoms 1 and 2 of its SMILES, and one step's rate isn't a film's etch rate. The functionals' values are def2-TZVPD single points by PySCF 2.15.1, in SMD water unless another continuum is named, on B3LYP-D4's structures, which a learned potential proposed, and with B3LYP-D4's vibrations. Any CCSD(T) is Psi4 1.11's DLPNO, with MP2's correction to the basis limit and ωB97M-V's solvation. The separate reactants are the cluster alone, and the etchant with its waters, each at 1 mol/L but for water, which is pure. Every method's barrier is along the path whose top is the lowest found by ωB97M-V, though it may start from a minimum beside that path, and every method's highest free energy is on that same path, which needn't be the lowest by the other methods. These calculations missed their check against measurements. ωB97M-V's barriers are 13 kJ/mol (17%) off on average for molecules in water, and order 49 of 53 clearly different pairs rightly, but its differences are about as far off as the measured ones are large. Against films' etch rates it's 27 kJ/mol (30%) off for Si, Ge and their compounds, and 44 (54%) too low for metals' oxides. It orders only 24 of 35 clear pairs of films rightly, and wrongly makes nitride faster than silica in dilute HF, and Ge slower than Si in H₂O₂.", "A metal starts with at most four neighbours here, fewer than it has in many solids, and so may react far more easily than its film. Its levels include its uptake of water, which is taken to be fast, so they aren't like for like with a nonmetal's. It can take up only the case's own few waters, which it shares with any second metal, so it may still have too few.", "In our oxidations by peroxides, ωB97M-V is on average 14 kJ/mol (about 12% of the barrier) above CCSD(T) at 100 highest saddles whose O–O is over 1.7 Å, by up to 49, but on average level with it at 292 shorter ones. So a barrier with a long O–O is probably too high, and its choice between two mechanisms with unlike O–O lengths is unreliable.", "The products' complex is the lowest oxidised form that was found, which may lie further steps beyond the last saddle."], "members": [{"member": "Al(OH)₂(H₂O)–NH₂", "ωB97M-V": 150.7, "PBE0-D3(BJ)": 134.6, "r²SCAN-D4": 96.4, "LC-ωPBE-D3(BJ)": 175.5, "CCSD(T)": 152.7, "ωB97M-V in C-PCM": 138.2}, {"member": "Ga(OH)₂(H₂O)–NH₂", "ωB97M-V": 162.2, "PBE0-D3(BJ)": 148.5, "r²SCAN-D4": 106.7, "LC-ωPBE-D3(BJ)": 188.4, "ωB97M-V in C-PCM": 155.3}, {"member": "In(OH)₂(H₂O)–NH₂", "ωB97M-V": 134.4, "PBE0-D3(BJ)": 131.5, "r²SCAN-D4": 78.9, "LC-ωPBE-D3(BJ)": 165.8, "ωB97M-V in C-PCM": 121.8}], "agreement": {"margin": 4.0, "all methods": {"on_each_member's_sign": {"agree": 3, "disagree": 0}, "on_each_pair's_order": {"agree": 2, "disagree": 0, "too_close_to_tell": 1}}, "PBE0-D3(BJ) against ωB97M-V": {"on_each_member's_sign": {"agree": 3, "disagree": 0}, "on_each_pair's_order": {"agree": 2, "disagree": 0, "too_close_to_tell": 1}, "mean_difference": -10.9, "mean_absolute_difference_as_percent_of_the_mean_size": 7.3, "mean_absolute_difference_in_changes_between_members_as_percent_of_their_mean_size": 47.5}, "r²SCAN-D4 against ωB97M-V": {"on_each_member's_sign": {"agree": 3, "disagree": 0}, "on_each_pair's_order": {"agree": 3, "disagree": 0}, "mean_difference": -55.1, "mean_absolute_difference_as_percent_of_the_mean_size": 37.0, "mean_absolute_difference_in_changes_between_members_as_percent_of_their_mean_size": 4.3}, "LC-ωPBE-D3(BJ) against ωB97M-V": {"on_each_member's_sign": {"agree": 3, "disagree": 0}, "on_each_pair's_order": {"agree": 3, "disagree": 0}, "mean_difference": 27.5, "mean_absolute_difference_as_percent_of_the_mean_size": 18.4, "mean_absolute_difference_in_changes_between_members_as_percent_of_their_mean_size": 23.7}, "ωB97M-V in C-PCM against ωB97M-V": {"on_each_member's_sign": {"agree": 3, "disagree": 0}, "on_each_pair's_order": {"agree": 3, "disagree": 0}, "mean_difference": -10.7, "mean_absolute_difference_as_percent_of_the_mean_size": 7.2, "mean_absolute_difference_in_changes_between_members_as_percent_of_their_mean_size": 20.5}}}, {"quantity": "the free energy of the whole reaction with the neutral reagent, between separate molecules with no explicit water at 25 °C, in kJ/mol", "methods_and_checks": ["Each cluster is a free molecule, whose name gives the bond that breaks after a dash, or as atoms 1 and 2 of its SMILES, and one step's rate isn't a film's etch rate. The functionals' values are def2-TZVPD single points by PySCF 2.15.1, in SMD water unless another continuum is named, on B3LYP-D4's structures, which a learned potential proposed, and with B3LYP-D4's vibrations. Any CCSD(T) is Psi4 1.11's DLPNO, with MP2's correction to the basis limit and ωB97M-V's solvation. The separate reactants are the cluster alone, and the etchant with its waters, each at 1 mol/L but for water, which is pure.", "Against eight measured equilibria, ωB97M-V's net reactions are 28 kJ/mol (109%) too favourable for the four in which HF replaces a borate's OH, and 6 (47%) off on average for the rest."], "members": [{"member": "Al(OH)₂(H₂O)–NH₂", "note": "The form of [NH2][Al]([OH])([OH])<-[OH2] that is used has NH₃(Al) and OH(Al) in place of the named form's NH₂(Al) and OH₂(Al), since none was found that is clearly lower by ωB97M-V. The form of N[O][Al]([OH])([OH])<-[OH2] that is used has NH₃(O) and OH(Al) in place of the named form's NH₂(O) and OH₂(Al), since none was found that is clearly lower by ωB97M-V.", "ωB97M-V": -91.8, "PBE0-D3(BJ)": -93.1, "r²SCAN-D4": -90.1, "LC-ωPBE-D3(BJ)": -94.6, "CCSD(T)": -93.2, "ωB97M-V in C-PCM": -97.8}, {"member": "Ga(OH)₂(H₂O)–NH₂", "note": "The form of [NH2][Ga]([OH])([OH])<-[OH2] that is used has NH₃(Ga) and OH(Ga) in place of the named form's NH₂(Ga) and OH₂(Ga), since none was found that is clearly lower by ωB97M-V. The form of N[O][Ga]([OH])([OH])<-[OH2] that is used has NH₃(O) and OH(Ga) in place of the named form's NH₂(O) and OH₂(Ga), since none was found that is clearly lower by ωB97M-V.", "ωB97M-V": -76.0, "PBE0-D3(BJ)": -77.9, "r²SCAN-D4": -75.6, "LC-ωPBE-D3(BJ)": -78.5, "CCSD(T)": -76.9, "ωB97M-V in C-PCM": -82.7}, {"member": "In(OH)₂(H₂O)–NH₂", "note": "The form of [NH2][In]([OH])([OH])<-[OH2] that is used has NH₃(In) and OH(In) in place of the named form's NH₂(In) and OH₂(In), since none was found that is clearly lower by ωB97M-V. The form of N[O][In]([OH])([OH])<-[OH2] that is used has NH₃(O) and OH(In) in place of the named form's NH₂(O) and OH₂(In), since none was found that is clearly lower by ωB97M-V.", "ωB97M-V": -70.1, "PBE0-D3(BJ)": -73.2, "r²SCAN-D4": -71.7, "LC-ωPBE-D3(BJ)": -73.2, "CCSD(T)": -72.5, "ωB97M-V in C-PCM": -75.5}], "agreement": {"margin": 4.0, "all methods": {"on_each_member's_sign": {"agree": 3, "disagree": 0}, "on_each_pair's_order": {"agree": 2, "disagree": 0, "too_close_to_tell": 1}}, "PBE0-D3(BJ) against ωB97M-V": {"on_each_member's_sign": {"agree": 3, "disagree": 0}, "on_each_pair's_order": {"agree": 3, "disagree": 0}, "mean_difference": -2.1, "mean_absolute_difference_as_percent_of_the_mean_size": 2.6, "mean_absolute_difference_in_changes_between_members_as_percent_of_their_mean_size": 8.3}, "r²SCAN-D4 against ωB97M-V": {"on_each_member's_sign": {"agree": 3, "disagree": 0}, "on_each_pair's_order": {"agree": 2, "disagree": 0, "too_close_to_tell": 1}, "mean_difference": 0.167, "mean_absolute_difference_as_percent_of_the_mean_size": 1.6, "mean_absolute_difference_in_changes_between_members_as_percent_of_their_mean_size": 15.2}, "LC-ωPBE-D3(BJ) against ωB97M-V": {"on_each_member's_sign": {"agree": 3, "disagree": 0}, "on_each_pair's_order": {"agree": 3, "disagree": 0}, "mean_difference": -2.8, "mean_absolute_difference_as_percent_of_the_mean_size": 3.5, "mean_absolute_difference_in_changes_between_members_as_percent_of_their_mean_size": 2.8}, "CCSD(T) against ωB97M-V": {"on_each_member's_sign": {"agree": 3, "disagree": 0}, "on_each_pair's_order": {"agree": 3, "disagree": 0}, "mean_difference": -1.57, "mean_absolute_difference_as_percent_of_the_mean_size": 2.0, "mean_absolute_difference_in_changes_between_members_as_percent_of_their_mean_size": 6.9}, "ωB97M-V in C-PCM against ωB97M-V": {"on_each_member's_sign": {"agree": 3, "disagree": 0}, "on_each_pair's_order": {"agree": 3, "disagree": 0}, "mean_difference": -6.03, "mean_absolute_difference_as_percent_of_the_mean_size": 7.6, "mean_absolute_difference_in_changes_between_members_as_percent_of_their_mean_size": 6.0}}}]}